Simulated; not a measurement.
{"formula": "YS", "space_group": "Fm-3m", "property": "pair of antisites", "of": {"defect": "S and Y on each other's sites", "ends_as": "another defect, in which an exchanged atom lies far from the site that it was given", "charge": 0}, "method": {"name": "r²SCAN supercell, relaxed in a fixed cell", "program": "dft", "known_error": "It wasn't checked against measurement; in our tests larger cells changed it by up to 0.52 eV, and may change it by more where the two atoms aren't neighbours or leave their sites."}, "notes": ["Two nearby atoms of unlike elements, from among S and Y, were exchanged in a supercell of 54 atoms that repeats every 11.7 Å, and all atoms were relaxed in the fixed cell."], "caution": "Some of these results are doubtful; see the notes after them.", "values": {"energy_to_exchange_two_nearby_atoms_eV": 10.41}, "structure": {"cell": {"a": 5.526}, "sites": [["Y", "4a", 0, 0, 0], ["S", "4b", 0.5, 0.5, 0.5]], "relaxed_in": "r²SCAN", "starting_structure": "a measured one from the Crystallography Open Database"}, "ground_state": {"method": "r²SCAN", "program": "dft", "energy_above_hull_meV_per_atom": 0, "magnetic_order": "none"}, "notes_on_the_results": {"notes": ["The cheapest pair that stays exchanged is S–Y (4.79 Å), whose exchange takes 10.41 eV.", "The exchanged S ends 1.4 Å from the site that it was given, so the energy is that of what the swap turns into, and not of a plain pair of antisites. The distances that shorten by 0.4 Å or more, to under 3.6 Å, are 3 S–Y from 3.91 to 2.62 Å, 4 Y–Y from 3.91 to 3.50 Å, 3 S–Y from 3.91 to 2.89 Å, 4 S–S from 3.91 to 3.48 Å and 1 S–S from 4.79 to 3.52 Å. In all, 1 S and 1 Y move by 1.2 to 1.4 Å.", "The final run's finer k-points lowered the swap's energy by 0.13 eV, which is included. One S lies 6.8 Å away, about as far as the supercell reaches, yet its bond to one Y, which is 4.8 Å from the defect, goes from 2.76 to 2.63 Å. So the distortion may be that of the defect and its copies together, and a lone one's may differ. A learned potential (PET-OMat) gave DFT its first guess. It also pushed the atoms around this pair to look for other minima, and the lowest that it reached in that way led DFT to the form that counts. Also relaxed: S–Y (4.79 Å) from its first guess, 0.14 eV higher. S–Y (2.76 Å) doesn't count, since on relaxing one of the two atoms goes back to its own site."]}, "run_times": {"this_property": ["The learned potential PET-OMat, relaxations of a supercell with an antisite pair, 2 runs (54 atoms, 1 defect position): 30 to 48 s each on 16 vCPUs.", "r²SCAN relaxation in a fixed cell, 4 runs (54 atoms, 16 k-points): from 22 s (6 steps) to 47 s (14 steps) on 16 vCPUs (AMD EPYC), summing to 2.3 min.", "r²SCAN single point, 2 runs (2 atoms): 4 s (432 k-points) and 5 s (15×15×15 k-mesh) on 4 vCPUs (AMD EPYC).", "r²SCAN single point, 2 runs (54 atoms, 5×5×5 k-mesh): 50 s to 1.8 min each on 16 vCPUs (AMD EPYC).", "Together these used 1.7 vCPU-hours.", "Its runs, timed or not, include those on the perfect crystal."]}}